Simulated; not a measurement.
{"formula": "Ba8GaSn2", "space_group": "C2/m", "property": "magnetic ground state among collinear orders", "method": {"name": "r²SCAN", "program": "dft", "known_error": "On metals with no moment on V to Ni or in an f shell in our tests, it told rightly whether a magnet has a net moment or is an antiferromagnet in 4 of 7, gave moments to 7 of 18 that have no magnetic order, and made weak magnets' moments several times too large. Its competing phases and elements may have used any of our builds. Put on one zero, their energies agreed within 0.13 meV per atom in nine of ten, but about one magnetic run in fifty ended in another state."}, "notes": ["The moments are spins alone, and a site's is that within a sphere whose radius is about 0.4 of its atom's shortest bond.", "A label such as Ba1 counts that element's sites, in the structure's order."], "caution": "Some of these results are doubtful; see the notes after them.", "structure": {"cell": {"a": 21.67, "b": 5.911, "c": 8.092, "beta": 103.97}, "sites": [["Ba", "4i", 0.0925, 0, 0.4372], ["Ba", "4i", 0.1585, 0, 0.9542], ["Ba", "4i", 0.2902, 0, 0.6962], ["Ba", "4i", 0.4699, 0, 0.1993], ["Ga", "2a", 0, 0, 0], ["Sn", "4i", 0.3087, 0, 0.2786]], "relaxed_in": "r²SCAN", "starting_structure": "a calculated one from the Alexandria database"}, "values": {"magnetic_order": "antiferromagnetic", "kind_of_order_is_decided_in_this_method": true, "net_moment_μB_per_formula_unit": 0.0, "site_moments_μB": {"Ba1": [0.17, -0.17], "Ba3": [0.05, -0.05], "Ba4": [0.09, -0.09], "Ga": [0.31, -0.31]}, "list_of_orders": [{"order": "the ground state's order (spins opposed in all of the Ba1–Ga pairs at 3.63 Å, none of the Ba1–Ba1 pairs at 5.90 Å and half at 7.32 Å)", "energy_meV_per_magnetic_atom": -8.8}, {"order": "spins opposed in all of the Ba1–Ga pairs at 3.63 Å, none of the Ba1–Ba1 pairs at 5.90 Å and none at 7.32 Å", "energy_meV_per_magnetic_atom": 0}, {"order": "parallel spins (0.1 μB on Ba and no moment on Ga)", "energy_meV_per_magnetic_atom": 13.3}]}, "ground_state": {"method": "r²SCAN", "program": "dft", "energy_above_hull_meV_per_atom": 33}, "notes_on_the_results": {"notes": ["By their coarse meshes of k-points, the list's energies can be several meV off.", "Spins are opposed in all of the Ba1–Ga pairs at 3.62 Å and in none of the Ba1–Ba1 pairs at 4.37 Å. The spins form alternating (101) layers, 3.4 Å apart. DFT often gives a metal weak moments that the real one lacks, so this one's may not be real.", "This is the lowest state found from 14 collinear starts. The list's distances and energies, per magnetic atom, are from rougher runs with fewer k-points, on the structure relaxed from parallel spins. With the two compared states relaxed and with the full k-points, this state lies 7.9 meV per magnetic atom below the state that parallel spins led to. Some spins of a parallel start turned over by themselves, so there is no relaxed parallel state to compare with. The list leaves out further states, from +25 up. The atoms that count as magnetic here are 1/4 of the Ba and all of the Ga.", "Its bands and formation energy have no values with spin–orbit coupling, since the further runs for that didn't find the crystal's magnetic state again.", "The sizes of their spin moments in μB with the coupling, and in brackets without it, are: Ba 0.02 to 0.17 (0.00), Ga 0.31 (0.00)."]}}